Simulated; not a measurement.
{"formula": "Lu4(Te4O10)(SO4)4", "space_group": "P-1", "property": "spin–orbit splittings at the band edges", "method": {"name": "r²SCAN with spin–orbit coupling", "program": "dft", "known_error": "In our tests on 11 semiconductors with no atom heavier than tellurium, r²SCAN's split-off energies were typically 5% under the measured ones (in Carrier and Wei, arXiv:cond-mat/0403409), while its gaps are usually too narrow, and its spin splittings have had only one test against measurement (Sakano et al., arXiv:1205.3005)."}, "notes": ["The bands, and so the gap, were made self-consistent with spin–orbit coupling, with no atom moved.", "The crystal has an inversion, which with time reversal keeps every level twofold, so no band's spins are split.", "r²SCAN puts lutetium's filled 4f level too high, so it may form the valence top here or mix into it, where a real crystal's doesn't.", "Coordinates of k are in the reciprocal axes of the conventional cell.", "The remaining notes are on the crystal's structure and ground state.", "The gap in r²SCAN is typically 20 to 30% too narrow, by our tests."], "structure": {"cell": {"a": 5.336, "b": 8.216, "c": 13.218, "alpha": 88.82, "beta": 87.53, "gamma": 72.7}, "sites": [["Lu", "2i", 0.0946, 0.2312, 0.3798], ["Lu", "2i", 0.2349, 0.2247, 0.8739], ["Te", "2i", 0.4473, 0.5739, 0.365], ["Te", "2i", 0.458, 0.4451, 0.1169], ["S", "2i", 0.1126, 0.0845, 0.1265], ["S", "2i", 0.2693, 0.0764, 0.6211], ["O", "2i", 0.0479, 0.1901, 0.2191], ["O", "2i", 0.1078, 0.9813, 0.8938], ["O", "2i", 0.1278, 0.5889, 0.133], ["O", "2i", 0.1479, 0.1633, 0.7151], ["O", "2i", 0.1543, 0.1973, 0.0433], ["O", "2i", 0.1545, 0.9414, 0.596], ["O", "2i", 0.2165, 0.207, 0.5389], ["O", "2i", 0.254, 0.5647, 0.5754], ["O", "2i", 0.3091, 0.4013, 0.332], ["O", "2i", 0.3547, 0.9434, 0.1401], ["O", "2i", 0.3904, 0.4055, 0.9617], ["O", "2i", 0.409, 0.4182, 0.7718], ["O", "2i", 0.4451, 0.994, 0.3682]], "relaxed_in": "r²SCAN", "starting_structure": "a measured one from the Crystallography Open Database"}, "values": {"r²SCAN_gap_without_the_coupling_eV": 4.25, "r²SCAN_gap_with_the_coupling_eV": 4.2, "valence_top_at": "near k = (0.33, 0.17, −0.17)", "conduction_bottom_at": "near k = (0.44, 0.3, 0)", "valence_spin_splitting_meV": 0, "valence_spin_splitting_coefficient_α_eV_Å": 0, "conduction_spin_splitting_meV": 0, "conduction_spin_splitting_coefficient_α_eV_Å": 0}, "ground_state": {"method": "r²SCAN", "program": "dft", "energy_above_hull_meV_per_atom": 0, "magnetic_order": "none"}, "notes_on_the_results": {"notes": ["Without the coupling, neither edge is a threefold level that lies clear of the other bands, so no split-off energy is given."]}, "run_times": {"this_property": ["r²SCAN+SOC single point with band energies (38 atoms, 24 k-points, with a search for the band edges over many further k-points): 38 s on 16 vCPUs (AMD EPYC)."]}}